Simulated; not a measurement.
{"formula": "Sr2ZnSi2O7", "space_group": "P-42_1m", "property": "Raman spectrum", "method": {"name": "harmonic modes at Γ, from force constants, Born charges and Raman tensors by perturbation theory in r²SCAN, with Placzek's formula for a powder's areas at 532 nm and 300 K, off resonance", "program": "The DFT code, with our own scripts for the modes, their symmetries and their areas", "known_error": "In our tests on 40 insulators, half of 110 measured Raman lines were met within 1.4%, and nine in ten within 7%; the line of largest area was the one that is measured strongest in 8 of 10 crystals (whose spectra we took from memory), and no efficiency was set against a measured one."}, "notes": ["Strongest means of largest area. Widths aren't calculated, and a narrow line may stand taller.", "Only a few kinds of bond are examined in naming a mode's motion, so it may also stretch others.", "The remaining notes are on the crystal's structure and ground state.", "The gap in r²SCAN is typically 20 to 30% too narrow, by our tests."], "structure": {"cell": {"a": 8.002, "c": 5.169}, "sites": [["Sr", "4e", 0.1655, 0.6655, 0.4931], ["Zn", "2a", 0, 0, 0], ["Si", "4e", 0.3613, 0.8613, 0.0529], ["O", "2c", 0, 0.5, 0.8393], ["O", "4e", 0.3603, 0.8603, 0.7432], ["O", "8f", 0.0799, 0.1903, 0.8012]], "relaxed_in": "r²SCAN", "starting_structure": "a calculated one from the Materials Project"}, "values": {"lines_allowed_by_symmetry": 45, "strongest_line_cm-1": 899, "strongest_line_percent_of_area": 27, "strongest_line_efficiency_1e-9_per_cm_per_sr": 23, "total_efficiency_1e-9_per_cm_per_sr": 86, "lines": [{"frequency_cm-1": 74, "symmetry": "B1", "area_percent_of_strongest": 12, "kinetic_energy_and_motion": "Sr 90%"}, {"frequency_cm-1": 85, "symmetry": "E", "area_percent_of_strongest": "<1", "kinetic_energy_and_motion": "Sr 48%, O 32%"}, {"frequency_cm-1": 115, "symmetry": "A1", "area_percent_of_strongest": 1, "kinetic_energy_and_motion": "Sr 99%"}, {"frequency_cm-1": 122, "symmetry": "E", "area_percent_of_strongest": 1, "kinetic_energy_and_motion": "Sr 68%, Zn 18%"}, {"frequency_cm-1": 129, "symmetry": "E", "area_percent_of_strongest": 3, "kinetic_energy_and_motion": "Sr 60%, O 18%"}, {"frequency_cm-1": 129, "symmetry": "B1", "area_percent_of_strongest": "<1", "kinetic_energy_and_motion": "Zn 81%"}, {"frequency_cm-1": 143, "symmetry": "E", "area_percent_of_strongest": 4, "kinetic_energy_and_motion": "Zn 34%, O 27%, Sr 26%"}, {"frequency_cm-1": 148, "symmetry": "B2", "area_percent_of_strongest": 1, "kinetic_energy_and_motion": "Zn 48%, Sr 42%"}, {"frequency_cm-1": 154, "symmetry": "A1", "area_percent_of_strongest": 4, "kinetic_energy_and_motion": "Sr 84%"}, {"frequency_cm-1": 158, "symmetry": "B1", "area_percent_of_strongest": 4, "kinetic_energy_and_motion": "O 80%, Si 18%; turns Si₂O₇ groups"}, {"frequency_cm-1": 178, "symmetry": "B2", "area_percent_of_strongest": 1, "kinetic_energy_and_motion": "Sr 59%, Zn 23%"}, {"frequency_cm-1": 183, "symmetry": "E", "area_percent_of_strongest": 16, "kinetic_energy_and_motion": "O 79%; bends Si₂O₇ groups"}, {"frequency_cm-1": 197, "symmetry": "E", "area_percent_of_strongest": 5, "kinetic_energy_and_motion": "O 67%, Si 16%, Zn 15%"}, {"frequency_cm-1": 204, "symmetry": "A1", "area_percent_of_strongest": 7, "kinetic_energy_and_motion": "O 60%, Si 34%; shifts Si₂O₇ groups"}, {"frequency_cm-1": 208, "symmetry": "E", "area_percent_of_strongest": "<1", "kinetic_energy_and_motion": "Sr 47%, O 42%"}, {"frequency_cm-1": 225, "symmetry": "B2", "area_percent_of_strongest": "<1", "kinetic_energy_and_motion": "Sr 46%, O 33%"}, {"frequency_cm-1": 247, "symmetry": "A1", "area_percent_of_strongest": 5, "kinetic_energy_and_motion": "O 82%; bends Si₂O₇ groups"}, {"frequency_cm-1": 258, "symmetry": "E", "area_percent_of_strongest": 12, "kinetic_energy_and_motion": "Zn 47%, O 39%"}, {"frequency_cm-1": 264, "symmetry": "B2", "area_percent_of_strongest": 2, "kinetic_energy_and_motion": "O 87%; bends Si₂O₇ groups"}, {"frequency_cm-1": 268, "symmetry": "B1", "area_percent_of_strongest": 4, "kinetic_energy_and_motion": "O 99%; bends Si₂O₇ groups"}, {"frequency_cm-1": 303, "symmetry": "A1", "area_percent_of_strongest": "<1", "kinetic_energy_and_motion": "O 94%; bends Si₂O₇ groups"}, {"frequency_cm-1": 314, "symmetry": "E", "area_percent_of_strongest": 51, "kinetic_energy_and_motion": "O 84%; bends Si₂O₇ groups"}, {"frequency_cm-1": 330, "symmetry": "E", "area_percent_of_strongest": "<1", "kinetic_energy_and_motion": "O 82%; bends Si₂O₇ groups"}, {"frequency_cm-1": 354, "symmetry": "B2", "area_percent_of_strongest": "<1", "kinetic_energy_and_motion": "O 80%, Si 17%; bends Si₂O₇ groups"}, {"frequency_cm-1": 414, "symmetry": "B1", "area_percent_of_strongest": "<1", "kinetic_energy_and_motion": "O 91%; bends Si₂O₇ groups"}, {"frequency_cm-1": 443, "symmetry": "E", "area_percent_of_strongest": "<1", "kinetic_energy_and_motion": "O 83%; bends Si₂O₇ groups"}, {"frequency_cm-1": 444, "symmetry": "B1", "area_percent_of_strongest": 5, "kinetic_energy_and_motion": "O 58%, Si 39%; bends Si₂O₇ groups"}, {"frequency_cm-1": 464, "symmetry": "B2", "area_percent_of_strongest": "<1", "kinetic_energy_and_motion": "O 96%; bends Si₂O₇ groups"}, {"frequency_cm-1": 471, "symmetry": "A1", "area_percent_of_strongest": 20, "kinetic_energy_and_motion": "O 97%; bends Si₂O₇ groups"}, {"frequency_cm-1": 474, "symmetry": "E", "area_percent_of_strongest": "<1", "kinetic_energy_and_motion": "O 68%, Si 27%; bends Si₂O₇ groups"}, {"frequency_cm-1": 527, "symmetry": "E", "area_percent_of_strongest": 2, "kinetic_energy_and_motion": "O 77%, Si 20%; bends Si₂O₇ groups"}, {"frequency_cm-1": 569, "symmetry": "E", "area_percent_of_strongest": "<1", "kinetic_energy_and_motion": "O 80%, Si 15%; bends Si₂O₇ groups"}, {"frequency_cm-1": 588, "symmetry": "B2", "area_percent_of_strongest": "<1", "kinetic_energy_and_motion": "O 79%, Si 18%; bends Si₂O₇ groups"}, {"frequency_cm-1": 593, "symmetry": "A1", "area_percent_of_strongest": 28, "kinetic_energy_and_motion": "O 72%, Si 28%; bends Si₂O₇ groups"}, {"frequency_cm-1": 647, "symmetry": "A1", "area_percent_of_strongest": 65, "kinetic_energy_and_motion": "Si 51%, O 49%; stretches Si–O symmetrically"}, {"frequency_cm-1": 663, "symmetry": "B2", "area_percent_of_strongest": "<1", "kinetic_energy_and_motion": "Si 52%, O 48%; stretches Si–O symmetrically"}, {"frequency_cm-1": 828, "symmetry": "E", "area_percent_of_strongest": "<1", "kinetic_energy_and_motion": "O 87%; stretches Si–O"}, {"frequency_cm-1": 897, "symmetry": "B2", "area_percent_of_strongest": 1, "kinetic_energy_and_motion": "O 77%, Si 23%; stretches Si–O symmetrically"}, {"frequency_cm-1": 898, "symmetry": "B1", "area_percent_of_strongest": "<1", "kinetic_energy_and_motion": "O 60%, Si 40%; stretches Si–O antisymmetrically"}, {"frequency_cm-1": 899, "symmetry": "A1", "area_percent_of_strongest": 100, "kinetic_energy_and_motion": "O 80%, Si 20%; stretches Si–O symmetrically"}, {"frequency_cm-1": 900, "symmetry": "E", "area_percent_of_strongest": "<1", "kinetic_energy_and_motion": "O 56%, Si 44%; stretches Si–O antisymmetrically"}, {"frequency_cm-1": 971, "symmetry": "E", "area_percent_of_strongest": "<1", "kinetic_energy_and_motion": "O 68%, Si 32%; stretches Si–O antisymmetrically"}, {"frequency_cm-1": 998, "symmetry": "B2", "area_percent_of_strongest": "<1", "kinetic_energy_and_motion": "O 52%, Si 48%; stretches Si–O antisymmetrically"}, {"frequency_cm-1": 1001, "symmetry": "A1", "area_percent_of_strongest": 9, "kinetic_energy_and_motion": "O 54%, Si 45%; stretches Si–O antisymmetrically"}, {"frequency_cm-1": 1008, "symmetry": "E", "area_percent_of_strongest": "<1", "kinetic_energy_and_motion": "O 73%, Si 27%; stretches Si–O antisymmetrically"}], "optical_modes_by_where_symmetry_allows_them": {"Raman": "10A1 + 7B1", "Raman and infrared": "10B2 + 18E", "neither Raman nor infrared": "6A2"}, "mean_electronic_permittivity": 2.83}, "ground_state": {"method": "r²SCAN", "program": "dft", "energy_above_hull_meV_per_atom": 0, "magnetic_order": "none"}, "notes_on_the_results": {"notes": ["In the vibration at 899 cm⁻¹, with the largest move of an atom taken as 0.1 Å, the first-order changes of length include −0.07 to +0.11 Å for Si–O (1.60 to 1.67 Å long, and changing most at 1.63), −0.07 Å for Zn–O (1.95 Å long) and −0.05 to +0.01 Å for Sr–O (2.55 to 2.78 Å long, and changing most at 2.56).", "For the three strongest lines, the sites with at least 15% of the kinetic energy are: O3 (59%), O2 (21%) and Si (20%) in the A1 line at 899 cm⁻¹; Si (51%) and O1 (22%) in the A1 line at 647 cm⁻¹; O2 (52%) and O3 (23%) in the E line at 314 cm⁻¹. An element's sites are numbered in the structure's order.", "Polar modes are given at their transverse frequencies, with only the Raman area that is scattered within about 15 cm⁻¹ of those. Their longitudinal and oblique waves scatter at other frequencies, up to 1072 cm⁻¹, and are left out of the lines, the total and the shares.", "A separate calculation of its harmonic spectrum, by frozen waves, found no imaginary mode at its own wavevectors."]}, "run_times": {"this_property": ["r²SCAN DFPT Γ-point phonons, permittivity and Born charges with their ground state (24 atoms, 24 k-points, further k-points of its own for the field's response): 2.5 min on 4 vCPUs (Intel Xeon 6975P-C).", "r²SCAN DFPT Raman tensors and χ⁽²⁾ with their ground state (24 atoms, 12 k-points, 45-point k-mesh for the density and further k-points of its own for the field's response): 85 s on 16 vCPUs (AMD EPYC).", "Together these used 33 vCPU-minutes."]}}